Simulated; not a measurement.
{"formula": "KY2NbO6", "space_group": "C2/m", "property": "electric field gradients and quadrupole couplings", "method": {"name": "r²SCAN", "program": "dft", "known_error": "In our tests on 74 crystals, 83 quadrupole couplings of various elements lay typically 10% from the measured ones, and within 25% four times in five, though small ones can be far off."}, "notes": ["The gradients are for atoms at rest. Vzz is the tensor's principal value of largest size. A coupling is the size of eQVzz/h, for the isotope's tabulated quadrupole moment Q (Stone, IAEA, INDC(NDS)-0833, 2021). A site's number counts its element's sites in the structure's order.", "The remaining notes are on the crystal's structure and ground state.", "In a wide-gap oxide of Ti, V, Nb, Ta, Mo or W, the gap in r²SCAN is typically 0 to 15% below the measured edge of absorption, by our tests."], "values": {"sites": {"K": {"Vzz_1e21_V_per_m2": 2.69, "asymmetry": 0.51, "isotope": "39K", "quadrupole_coupling_size_MHz": 3.92, "highest_NQR_line_MHz": 2.04}, "Y1": {"Vzz_1e21_V_per_m2": -1.3, "asymmetry": 0.47}, "Y2": {"Vzz_1e21_V_per_m2": -2.11, "asymmetry": 0.24}, "Nb": {"Vzz_1e21_V_per_m2": 8.83, "asymmetry": 0.01, "Vzz_axis": "towards a neighbouring O", "isotope": "93Nb", "quadrupole_coupling_size_MHz": 68.3, "highest_NQR_line_MHz": 11.4}, "O1": {"Vzz_1e21_V_per_m2": -1.2, "asymmetry": 0.21, "isotope": "17O", "quadrupole_coupling_size_MHz": 0.741, "highest_NQR_line_MHz": 0.22}, "O2": {"Vzz_1e21_V_per_m2": 1.74, "asymmetry": 0.78, "isotope": "17O", "quadrupole_coupling_size_MHz": 1.08, "highest_NQR_line_MHz": 0.295}, "O3": {"Vzz_1e21_V_per_m2": 2.22, "asymmetry": 0.49, "isotope": "17O", "quadrupole_coupling_size_MHz": 1.38, "highest_NQR_line_MHz": 0.396}, "O4": {"Vzz_1e21_V_per_m2": -2.35, "asymmetry": 0.75, "isotope": "17O", "quadrupole_coupling_size_MHz": 1.45, "highest_NQR_line_MHz": 0.4}}}, "structure": {"cell": {"a": 12.255, "b": 5.558, "c": 8.496, "beta": 105.64}, "sites": [["K", "4i", 0.1156, 0, 0.4766], ["Y", "4i", 0.1273, 0, 0.9319], ["Y", "4i", 0.4135, 0, 0.8012], ["Nb", "4i", 0.3404, 0, 0.2972], ["O", "4g", 0, 0.2494, 0], ["O", "4i", 0.3296, 0, 0.5092], ["O", "8j", 0.0475, 0.2633, 0.7129], ["O", "8j", 0.2318, 0.2385, 0.1647]], "relaxed_in": "r²SCAN", "starting_structure": "a guess, made by putting other elements into another crystal's structure, and relaxing or resizing it with learned potentials"}, "ground_state": {"method": "r²SCAN", "program": "dft", "energy_above_hull_meV_per_atom": 13, "magnetic_order": "none"}, "notes_on_the_results": {"notes": ["By Löwdin's projections, Nb's d orbitals hold 3.16 electrons, and dxy + dx²−y² − (dxz + dyz)/2 − dz² is −0.12, with z along the axis of Vzz. These counts move charge from anions to cations, so they compare only between sites with like neighbours, and to about 0.03 electron. A positive imbalance makes Vzz more positive, but uneven p orbitals, which aren't counted, often outweigh it."]}, "run_times": {"this_property": ["r²SCAN single point with electric field gradients (20 atoms, 162 k-points): 11 s on 16 vCPUs (Intel Xeon).", "r²SCAN single point (20 atoms, 162 k-points): 14 s on 16 vCPUs (Intel Xeon).", "Together these used 6.7 vCPU-minutes."]}}